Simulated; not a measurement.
{"formula": "YFe2Co2B", "space_group": "Cmm2", "property": "relaxed structure and formation energy", "method": {"name": "r²SCAN", "program": "dft", "known_error": "On magnetic metals in our tests, it missed measured formation enthalpies by 0.08 eV per atom and volumes by 2% on average. Its competing phases and elements may have used any of our builds. Put on one zero, their energies agreed within 0.13 meV per atom in nine of ten, but about one magnetic run in fifty ended in another state."}, "notes": ["A learned potential took the relaxation's first steps, and DFT finished it. No distortion of lower symmetry was looked for, except any that an order of spins or orbitals brings, so the crystal may be unstable against one.", "The hull is built from a list of measured and predicted phases of these elements, in the same method. Most of those were relaxed by a learned potential and then loosely by DFT, which in a few left the potential's cell as it was.", "In our tests the cohesive energies of 22 transition metals missed by 0.4 eV per atom on average, and a compound carries its elements' errors in proportion.", "The states at the Fermi level are averaged over about 0.1 eV.", "A label such as Y1 counts that element's sites, in the structure's order.", "Our list of phases has no other structure of this formula, so none was compared.", "r²SCAN puts the magnetic metals Cr, Fe and Co too low in energy beside many of their compounds, so one that has been made can seem unstable, most of all where that element is among its competing phases. In our tests, the formation energies of CoSb, Co₂P, Zr₂Co, HfCo₂, FeGe, FeSi and Cr₃Si lay about 0.1 to 0.2 eV per atom above measured ones, but those of Pt's alloys with Cr or Fe (CrPt₃, FePt, FePt₃ and Fe₃Pt) lay about as far below.", "r²SCAN can give a metal moments that are too large, or that the real one lacks, and can choose the wrong order."], "structure": {"cell": {"a": 5.114, "b": 8.755, "c": 6.883}, "sites": [["Y", "2a", 0, 0, 0], ["Y", "2a", 0, 0, 0.4961], ["Fe", "4c", 0.25, 0.25, 0.7154], ["Fe", "4e", 0, 0.3343, 0.0079], ["Co", "2b", 0, 0.5, 0.2893], ["Co", "2b", 0, 0.5, 0.716], ["Co", "4c", 0.25, 0.25, 0.2901], ["B", "4e", 0, 0.3334, 0.4988]], "relaxed_in": "r²SCAN", "before_relaxation": {"source": "a calculated one, made by putting other elements into a structure from the Materials Project or the Crystallography Open Database and relaxing it with the learned potential PET-OMat", "space_group": "Cmm2", "cell": {"a": 5.025, "b": 8.781, "c": 6.825}, "sites": [["Y", "2a", 0, 0, 0], ["Y", "2a", 0, 0, 0.4972], ["Fe", "4c", 0.25, 0.25, 0.7223], ["Fe", "4e", 0, 0.3319, 0.0121], ["Co", "2b", 0, 0.5, 0.2934], ["Co", "2b", 0, 0.5, 0.7214], ["Co", "4c", 0.25, 0.25, 0.2982], ["B", "4e", 0, 0.3358, 0.5058]]}}, "values": {"formation_energy_eV_per_atom": -0.227, "energy_above_hull_meV_per_atom": 90, "cohesive_energy_eV_per_atom": 5.08, "band_gap_eV": 0.0, "states_at_fermi_level_per_eV_per_atom": 0.4, "unenhanced_sommerfeld_coefficient_mJ_per_K2_per_mol_of_atoms": 0.94, "density_g_per_cm3": 7.1, "volume_Å3_per_atom": 12.84, "magnetic_order": "antiferromagnetic", "kind_of_order_is_decided_in_this_method": true, "net_moment_μB_per_formula_unit": 0.0, "dimensions_of_bonding": 3, "is_polar": true, "nearest_neighbours_Å": {"Co–B": 2.05, "Fe–B": 2.1, "Fe–Co": 2.42, "Y–Co": 2.9, "Y–Fe": 2.93}, "neighbours": {"Y1": "10 Fe (2 at 2.93, 4 at 2.94 and 4 at 3.20 Å), 8 Co (2 at 3.22, 4 at 3.23 and 2 at 3.24 Å) and 2 Y at 3.41 and 3.47 Å", "Y2": "8 Co (4 at 2.90, 2 at 2.93 and 2 at 2.97 Å), 6 B (2 at 2.92 and 4 at 2.94 Å), 4 Fe at 2.95 Å and 2 Y at 3.41 and 3.47 Å", "Fe1": "2 B at 2.10 Å (89° apart), 4 Fe (2 at 2.50 and 2 at 2.56 Å), 2 Co at 2.53 Å and 4 Y (2 at 2.95 and 2 at 3.20 Å) [1 more Co at 2.93 Å]", "Fe2": "4 Co (1 at 2.42, 2 at 2.44 and 1 at 2.48 Å), 5 Fe (2 at 2.50, 1 at 2.90 and 2 at 2.95 Å) and 3 Y (1 at 2.93 and 2 at 2.94 Å)", "Co1 and Co3": "2 B at 2.05 to 2.06 Å (91° apart), 2 Fe at 2.42 to 2.44 Å, 4 Co at 2.53 to 2.56 Å and 4 Y at 2.90 to 3.24 Å [more Fe from 2.93 Å]", "Co2": "2 B at 2.09 Å (89° apart), 6 Fe (2 at 2.48 and 4 at 2.53 Å), 1 Co at 2.94 Å and 4 Y (2 at 2.97 and 2 at 3.22 Å)", "B": "4 Co (1 at 2.05, 2 at 2.06 and 1 at 2.09 Å), 2 Fe at 2.10 Å and 3 Y (1 at 2.92 and 2 at 2.94 Å) [BCo₄Fe₂Y₃ tricapped trigonal prism]"}, "lowest_mixture_of_other_formulas": [{"formula": "Fe9Co7", "space_group": "Pm-3m", "share_of_atoms": 0.593, "formation_energy_eV_per_atom": -0.205, "structure_is_from": "the Materials Project"}, {"formula": "Y5Co2B6", "space_group": "R-3m", "share_of_atoms": 0.301, "formation_energy_eV_per_atom": -0.52, "structure_is_by_analogy": true}, {"formula": "YCoB", "space_group": "P4/nmm", "share_of_atoms": 0.083, "formation_energy_eV_per_atom": -0.463, "structure_is_from": "Alexandria"}, {"formula": "Y", "share_of_atoms": 0.023}], "energy_above_that_mixture_meV_per_atom": 90}, "measured": ["Measured on YCo2Fe2B (P6/mmm): saturation moment per atom 0.917 μB."], "notes_on_the_results": {"notes": ["The formation energy is relative to hcp Y (ferromagnetic in r²SCAN, unlike the real metal; the moments lower that metal by about 40 meV per Y atom), ferromagnetic bcc Fe, ferromagnetic fcc Co (lower in r²SCAN than its usual form) and α-rhombohedral B.", "The relaxed crystal is itself among the listed phases, one built by analogy with a form of DyFe₂Co₂B."]}, "run_times": {"relaxation_and_ground_state": ["The learned potential PET-OMat, first guess at the structure, which DFT may not use (12 atoms): 8 s on 4 vCPUs (AMD EPYC).", "r²SCAN single point, 8 runs (12 atoms): from 16 s (320 k-points, light settings) to 3.5 min (600 k-points, spin-polarised) on 4 vCPUs, summing to 9.3 min.", "r²SCAN single point, 6 runs (spin-polarised): from 10 s (12 atoms, 320 k-points, light settings) to 55 s (24 atoms, 300 k-points) on 16 vCPUs, summing to 3.5 min.", "r²SCAN single point (24 atoms, 192 k-points, spin-polarised, light settings): 5 s on one H100 GPU.", "r²SCAN relaxation, 2 runs (spin-polarised): 27 s (12 atoms, 240 k-points, 6 steps) and 2.4 min (24 atoms, 135 k-points, 13 steps) on 16 vCPUs (AMD EPYC).", "r²SCAN relaxation, 3 runs (spin-polarised): from 6 s (12 atoms, 240 k-points, 8 steps) to 8 s (12 atoms, 240 k-points, 11 steps) on one H100 GPU, summing to 21 s.", "r²SCAN single point, with its SCF unconverged, 10 runs (spin-polarised, light settings): from 4.0 min (12 atoms, 240 k-points) to 18 min (24 atoms, 192 k-points) on 4 vCPUs, summing to 89 min.", "r²SCAN single point, 23 runs (spin-polarised, light settings): from 69 s to 6.1 min (both of those: 24 atoms, 192 k-points) on 16 vCPUs, summing to 72 min.", "r²SCAN single point, 6 runs (spin-polarised, light settings): from 77 s (12 atoms, 240 k-points) to 4.4 min (24 atoms, 192 k-points) on 4 vCPUs, summing to 15 min.", "r²SCAN single point (12 atoms, 320 k-points, spin-polarised, light settings): 3.8 min on 32 vCPUs (AMD EPYC).", "r²SCAN single point, 11 runs (spin-polarised, light settings): from 19 s to 3.9 min (both of those: 24 atoms, 192 k-points) on one H100 GPU, summing to 12 min.", "r²SCAN single point with band energies (24 atoms, 300 k-points, bands at 154 k-points, spin-polarised): 1.8 min on 16 vCPUs (AMD EPYC).", "Together these used 31 vCPU-hours and 12 min of an H100."]}}